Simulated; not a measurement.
{"formula": "CaZrPt2Ga2", "space_group": "P-3m1", "property": "relaxed structure and formation energy", "method": {"name": "r²SCAN", "program": "dft", "known_error": "On alloys and other crystals with few anions or none in our tests, it missed measured formation enthalpies by 0.05 eV per atom and volumes by 1.5% on average. Its competing phases and elements may have used any of our builds. Put on one zero, their energies agreed within 0.13 meV per atom in nine of ten, but about one magnetic run in fifty ended in another state."}, "notes": ["A learned potential took the relaxation's first steps, and DFT finished it. No distortion of lower symmetry was looked for, except any that an order of spins or orbitals brings, so the crystal may be unstable against one.", "The values with spin–orbit coupling rest on a further run, with no atom moved. All the others leave it out.", "The hull is built from a list of measured and predicted phases of these elements, in the same method. Most of those were relaxed by a learned potential and then loosely by DFT, which in a few left the potential's cell as it was.", "In our tests the cohesive energies of 22 transition metals missed by 0.4 eV per atom on average, and a compound carries its elements' errors in proportion.", "The states at the Fermi level are averaged over about 0.1 eV.", "Our list of phases has no other structure of this formula, so none was compared."], "structure": {"cell": {"a": 4.4, "c": 6.979}, "sites": [["Ca", "1a", 0, 0, 0], ["Zr", "1b", 0, 0, 0.5], ["Pt", "2d", "1/3", "2/3", 0.3013], ["Ga", "2d", "1/3", "2/3", 0.7127]], "relaxed_in": "r²SCAN", "before_relaxation": {"source": "a calculated one from the Alexandria database", "space_group": "P-3m1", "cell": {"a": 4.436, "c": 6.98}, "sites": [["Ca", "1a", 0, 0, 0], ["Zr", "1b", 0, 0, 0.5], ["Pt", "2d", "1/3", "2/3", 0.2986], ["Ga", "2d", "1/3", "2/3", 0.714]]}}, "values": {"formation_energy_eV_per_atom": -1.002, "energy_above_hull_meV_per_atom": 33, "cohesive_energy_eV_per_atom": 5.14, "band_gap_eV": 0.0, "states_at_fermi_level_per_eV_per_atom": 0.54, "unenhanced_sommerfeld_coefficient_mJ_per_K2_per_mol_of_atoms": 1.26, "density_g_per_cm3": 9.38, "volume_Å3_per_atom": 19.5, "magnetic_order": "none", "formation_energy_with_spin_orbit_eV_per_atom": -0.994, "band_gap_with_spin_orbit_eV": 0.0, "states_at_fermi_level_with_spin_orbit_per_eV_per_atom": 0.52, "dimensions_of_bonding": 3, "is_polar": false, "nearest_neighbours_Å": {"Pt–Ga": 2.54, "Zr–Pt": 2.89, "Ca–Ga": 3.24}, "neighbours": {"Ca": "6 Ga at 3.24 Å, 6 Pt at 3.30 Å and 2 Zr at 3.49 Å", "Zr": "6 Pt at 2.89 Å, 6 Ga at 2.94 Å and 2 Ca at 3.49 Å", "Pt": "4 Ga (3 at 2.54 and 1 at 2.87 Å), 3 Zr at 2.89 Å and 3 Ca at 3.30 Å", "Ga": "4 Pt (3 at 2.54 and 1 at 2.87 Å), 3 Zr at 2.94 Å and 3 Ca at 3.24 Å"}, "shortest_distances_of_other_pairs_Å": {"Pt–Pt": 3.76, "Ga–Ga": 3.91}, "lowest_mixture_of_other_formulas": [{"formula": "CaPtGa", "space_group": "Pnma", "share_of_atoms": 0.5, "formation_energy_eV_per_atom": -0.989, "structure_is_from": "the Materials Project"}, {"formula": "ZrPtGa", "space_group": "P-62c", "share_of_atoms": 0.5, "formation_energy_eV_per_atom": -1.08, "structure_is_from": "the Materials Project"}], "energy_above_that_mixture_meV_per_atom": 33}, "notes_on_the_results": {"notes": ["The formation energy is relative to fcc Ca, ω-Zr (lower in r²SCAN than its usual form), fcc Pt and α-Ga.", "No lower state came from starting with parallel or opposed spins."]}, "run_times": {"relaxation_and_ground_state": ["The learned potential PET-MAD, first guess at the structure, which DFT may not use (6 atoms): 16 s on 4 vCPUs (Intel Xeon).", "r²SCAN single point, 9 runs: from 6 s (6 atoms, 320 k-points, light settings) to 15 s (12 atoms, 192 k-points, spin-polarised, light settings) on 4 vCPUs (AMD EPYC), summing to 90 s.", "r²SCAN single point, 2 runs (12 atoms, spin-polarised, light settings): 13 s (160 k-points) and 20 s (256 k-points) on 16 vCPUs (AMD EPYC).", "r²SCAN relaxation (6 atoms, 450 k-points, 4 steps): 17 s on 4 vCPUs (AMD EPYC).", "r²SCAN single point with band energies (6 atoms, 450 k-points, bands at 254 k-points): 24 s on 4 vCPUs (AMD EPYC).", "r²SCAN single point with density of states (6 atoms, 240 k-points, 1,920-point k-mesh for the density of states): 10 s on 4 vCPUs (AMD EPYC).", "r²SCAN+SOC single point with density of states (6 atoms, 240 k-points, 1,920-point k-mesh for the density of states): 18 s on 16 vCPUs (AMD EPYC).", "Together these used 24 vCPU-minutes."]}}